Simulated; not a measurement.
{"formula": "C6H3B3F9K3", "space_group": "P-1", "property": "relaxed structure and formation energy", "method": {"name": "r²SCAN+rVV10", "program": "dft", "known_error": "On molecular and organic crystals with hydrogen in our tests, none with a Hubbard U, it put 14 formation energies 0.1 eV per atom below their measured enthalpies, and made volumes 5% too small, on average. Its competing phases and elements may have used any of our builds. Put on one zero, their energies agreed within 0.13 meV per atom in nine of ten, but about one magnetic run in fifty ended in another state."}, "notes": ["The hull is built from a list of measured and predicted phases of these elements, in the same method. Most of those were relaxed by a learned potential and then loosely by DFT, which in a few left the potential's cell as it was.", "An organic compound can lie far above the hull and still keep, since its bonds change only over high barriers.", "The groups are judged by their atoms' distances, and leave out bonds to metals.", "A label such as K1 counts that element's sites, in the structure's order.", "Our list of phases has no other structure of this formula, so none was compared.", "The gap in r²SCAN+rVV10 is typically 20 to 30% too narrow, by our tests."], "caution": "Some of these results are doubtful; see the notes after them.", "structure": {"cell": {"a": 7.207, "b": 8.777, "c": 11.027, "alpha": 68.32, "beta": 75.05, "gamma": 70.95}, "sites": [["K", "2i", 0.0401, 0.2696, 0.227], ["K", "2i", 0.2623, 0.11, 0.5965], ["K", "2i", 0.285, 0.7943, 0.0437], ["B", "2i", 0.1747, 0.2174, 0.923], ["B", "2i", 0.2022, 0.7995, 0.4394], ["B", "2i", 0.4939, 0.2915, 0.2358], ["C", "2i", 0.344, 0.3028, 0.8257], ["C", "2i", 0.3561, 0.4581, 0.8266], ["C", "2i", 0.3609, 0.6985, 0.3463], ["C", "2i", 0.3594, 0.5411, 0.3429], ["C", "2i", 0.4911, 0.2258, 0.7406], ["C", "2i", 0.5023, 0.5389, 0.7445], ["H", "2i", 0.252, 0.5144, 0.8988], ["H", "2i", 0.2442, 0.4812, 0.4091], ["H", "2i", 0.4967, 0.0982, 0.745], ["F", "2i", 0.0005, 0.3412, 0.9554], ["F", "2i", 0.0643, 0.7073, 0.5281], ["F", "2i", 0.0846, 0.9535, 0.3606], ["F", "2i", 0.1144, 0.1203, 0.8676], ["F", "2i", 0.2352, 0.1042, 0.0458], ["F", "2i", 0.2939, 0.8472, 0.5141], ["F", "2i", 0.309, 0.8113, 0.7906], ["F", "2i", 0.3891, 0.186, 0.3438], ["F", "2i", 0.4027, 0.329, 0.1235]], "relaxed_in": "r²SCAN+rVV10", "before_relaxation": {"source": "a measured one from the Crystallography Open Database", "space_group": "P-1", "cell": {"a": 7.402, "b": 8.935, "c": 11.16, "alpha": 68.66, "beta": 74.28, "gamma": 71.14}, "sites": [["K", "2i", 0.0428, 0.2659, 0.232], ["K", "2i", 0.2595, 0.1045, 0.599], ["K", "2i", 0.2844, 0.7954, 0.0454], ["B", "2i", 0.1714, 0.2217, 0.9194], ["B", "2i", 0.2005, 0.8011, 0.4341], ["B", "2i", 0.4964, 0.2935, 0.2367], ["C", "2i", 0.3422, 0.3046, 0.8254], ["C", "2i", 0.3525, 0.4581, 0.8277], ["C", "2i", 0.362, 0.6993, 0.3442], ["C", "2i", 0.3626, 0.5433, 0.3394], ["C", "2i", 0.4886, 0.2289, 0.7411], ["C", "2i", 0.4991, 0.5373, 0.7461], ["H", "2i", 0.2573, 0.5105, 0.8863], ["H", "2i", 0.2651, 0.4905, 0.3967], ["H", "2i", 0.4873, 0.1228, 0.7413], ["F", "2i", 0.0015, 0.342, 0.9518], ["F", "2i", 0.0623, 0.7121, 0.5212], ["F", "2i", 0.0893, 0.9489, 0.354], ["F", "2i", 0.116, 0.1274, 0.8616], ["F", "2i", 0.2251, 0.1094, 0.0401], ["F", "2i", 0.2817, 0.8523, 0.5089], ["F", "2i", 0.3123, 0.8076, 0.7905], ["F", "2i", 0.3941, 0.1926, 0.3477], ["F", "2i", 0.4053, 0.3239, 0.1303]]}}, "values": {"formation_energy_eV_per_atom": -1.854, "energy_above_hull_meV_per_atom": 89, "cohesive_energy_eV_per_atom": 5.31, "band_gap_eV": 4.96, "gap_is_direct": false, "least_direct_gap_eV": 4.98, "density_g_per_cm3": 2.17, "volume_Å3_per_atom": 12.61, "magnetic_order": "none", "covalent_groups_of_non_metals_per_formula_unit": {"C6H3B3F9": 1}, "dimensions_of_bonding": 3, "is_polar": false, "nearest_neighbours_Å": {"C–H": 1.09, "C–C": 1.4, "B–F": 1.42, "K–F": 2.57}, "neighbours": {"K1": "9 F at 2.57 to 3.30 Å and 1 C at 3.10 Å [1 more C at 3.70 Å]", "K2": "8 F at 2.60 to 3.21 Å and 1 C at 3.15 Å [1 more C at 3.77 Å]", "K3": "6 F at 2.63 to 2.88 Å and 6 C at 3.08 to 3.29 Å", "B1, B2 and B3": "3 F at 1.42 to 1.44 Å and 1 C at 1.59 to 1.60 Å", "C1": "2 C at 1.40 Å (117° apart), 1 B at 1.59 Å and 1 K at 3.09 Å", "C2 and C5": "1 H at 1.09 Å, 2 C at 1.40 Å (C–C–C 123°) and 2 K at 3.08 to 3.15 Å", "C3 and C6": "2 C at 1.40 Å (117 to 118° apart) and 1 B at 1.59 to 1.60 Å", "C4": "1 H at 1.09 Å, 2 C at 1.40 Å (C–C–C 122°) and 1 K at 3.29 Å", "H1, H2 and H3": "1 C at 1.09 Å", "F1, F4, F7 and F8": "1 B at 1.42 to 1.44 Å and 3 K at 2.60 to 3.22 Å", "F2, F3, F5 and F9": "1 B at 1.43 to 1.44 Å and 2 K at 2.57 to 2.75 Å", "F6": "1 B at 1.42 Å and 3 K (1 at 2.70, 1 at 3.21 and 1 at 3.30 Å)"}, "shortest_distances_of_other_pairs_Å": {"K–B": 3.27, "K–K": 3.87}, "lowest_mixture_of_other_formulas": [{"formula": "KBF4", "space_group": "Pnma", "share_of_atoms": 0.513, "formation_energy_eV_per_atom": -3.286, "structure_is_from": "the Materials Project"}, {"formula": "C", "share_of_atoms": 0.229}, {"formula": "CH4", "space_group": "I-43m", "share_of_atoms": 0.107, "formation_energy_eV_per_atom": -0.258, "structure_is_from": "the Materials Project"}, {"formula": "K2B12H12", "space_group": "Fm-3", "share_of_atoms": 0.086, "formation_energy_eV_per_atom": -0.398, "structure_is_from": "the Materials Project"}, {"formula": "KF", "space_group": "Fm-3m", "share_of_atoms": 0.066, "formation_energy_eV_per_atom": -2.967, "structure_is_from": "the Materials Project"}], "energy_above_that_mixture_meV_per_atom": 89}, "measured": ["Measured at 173 K: a = 7.402 Å, b = 8.935 Å, c = 11.160 Å, α = 68.66°, β = 74.28° and γ = 71.14° (Franz et al., Acta Crystallographica C, 2010; COD 2017683). The relaxed volume is 5.5% smaller. In the measured cell, the relaxed fractional coordinates put every atom but H within 0.11 Å of its measured place, and every H within 0.20 Å. A measured place of H is often rough, above all where it was found with X-rays, which hardly see H and put it too near the atom that it is bonded to.", "Measured: volume 13.35 Å³/atom (173 K, diffraction)."], "notes_on_the_results": {"notes": ["DFT reaches this structure both by itself and after a learned potential has taken the relaxation's first steps. No distortion of lower symmetry was looked for, except any that an order of spins or orbitals brings, so the crystal may be unstable against one.", "Its volume ends 6% smaller than in the measured structure from which it began.", "The formation energy is relative to bcc K, α-rhombohedral B, graphite, H₂ molecules and F₂ molecules.", "The relaxed crystal is itself among the listed phases, and the Materials Project or the COD lists a sample in its space group.", "No moments survive from a start with parallel spins.", "The band gap is indirect, from the zone-boundary point k = (0, 0.5, 0) to the zone-boundary point k = (0.5, 0.5, 0.5). The least direct gap lies at a point near k = (0.44, −0.07, 0.16). Here k is in the reciprocal axes of the conventional cell."]}, "run_times": {"relaxation_and_ground_state": ["The learned potential PET-MAD, first guess at the structure, which DFT may not use (48 atoms): 37 s on 4 vCPUs (AMD EPYC).", "r²SCAN+rVV10 single point, 3 runs (48 atoms): from 16 s (18 k-points, spin-polarised) to 19 s (75 k-points) on 16 vCPUs (AMD EPYC), summing to 52 s.", "r²SCAN+rVV10 relaxation, 2 runs (48 atoms): 15 s (12 k-points, 6 steps) and 21 s (18 k-points, 7 steps) on 16 vCPUs (AMD EPYC).", "r²SCAN+rVV10 single point with band energies, 2 runs (48 atoms, 18 k-points): 30 s (bands at 83 k-points) and 35 s (bands at 96 k-points) on 16 vCPUs (AMD EPYC).", "Together these used 43 vCPU-minutes."]}}